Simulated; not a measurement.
{"formula": "Li3In(PO4)2", "space_group": "C2/m", "property": "refractive index and optical absorption", "method": {"name": "r²SCAN by independent particles, moved to HSE06's gap, without excitons, local fields, phonons or spin–orbit coupling", "program": "dft", "known_error": "In our tests on 54 crystals with direct gaps over 1.2 eV, it missed the refractive index measured below the gap by 3% on average, while Abbe numbers were about a quarter too high, and absorption near the edge was often only half the measured."}, "notes": ["The remaining notes are on the crystal's structure and ground state.", "The gap in r²SCAN is typically 20 to 30% too narrow, by our tests."], "values": {"refractive_index_at_long_wavelengths": 1.67, "electronic_permittivity": 2.78, "refractive_index_at_589_nm": 1.68, "refractive_index_at_589_nm_by_polarisation": {"at 27° from c": 1.67, "along b": 1.68, "at 26° from a": 1.7}, "birefringence_at_long_wavelengths": 0.025, "birefringence_at_589_nm": 0.027, "abbe_number": 71, "onset_of_direct_absorption_at_1_per_μm_eV": 6.54, "onset_above_band_gap_eV": 0.96, "onset_of_direct_absorption_at_10_per_μm_eV": 7.37, "direct_absorption_at_589_nm_per_μm": 0, "efficiency_of_an_ideal_solar_cell_0.5_μm_thick_by_direct_absorption_percent": 0.0}, "structure": {"cell": {"a": 8.306, "b": 5.509, "c": 6.204, "beta": 90.44}, "sites": [["Li", "2a", 0, 0, 0], ["Li", "4i", 0.3322, 0, 0.2172], ["In", "2c", 0, 0, 0.5], ["P", "4i", 0.3527, 0, 0.7401], ["O", "4i", 0.2417, 0, 0.9306], ["O", "4i", 0.2571, 0, 0.5254], ["O", "8j", 0.0316, 0.2759, 0.254]], "relaxed_in": "r²SCAN", "starting_structure": "a calculated one, made by putting other elements into a structure from the Materials Project or the Crystallography Open Database and relaxing it with the learned potential PET-OMat"}, "ground_state": {"method": "r²SCAN", "program": "dft", "energy_above_hull_meV_per_atom": 19, "magnetic_order": "none"}, "notes_on_the_results": {"notes": ["Every transition is moved up by 1.16 eV, which makes the least direct gap 5.77 eV, as in HSE06. The band gap in HSE06 is 5.59 eV, and without phonons nothing is absorbed between the two.", "The transition across r²SCAN's least direct gap, at Γ, is weak: its Kane energy 2|p|²/m is 0.07 eV, as a mean over polarisations. The first transition at that point whose mean Kane energy is 1 eV or more lies 1.49 eV higher.", "Direct absorption that is under 1 per μm, but can still matter in a thick piece, begins at the least direct gap of 5.77 eV.", "Some polarisation reaches 1 per μm at 6.34 eV, and at 7.00 eV all of them do, a spread of 0.67 eV. The first polarisation lies along b and the last at 43° from a, 90° apart.", "Up to 13 eV, the mean ε₂, smoothed by 0.1 eV, has peaks of 1.4 at 7.8 eV and 4.2 at 11.8 eV.", "The onsets share the error of HSE06's gap. In our tests on crystals other than halides to which it gave 4 to 6 eV, HSE06 missed 14 measured band gaps by 0.4 eV on average, nearly always too narrow, and 28 edges of absorption by as much, either way."]}, "run_times": {"this_property": ["HSE06 single point with band energies (14 atoms, 45 k-points, bands at 3 k-points): 17 s on 16 vCPUs (Intel Xeon).", "r²SCAN single point with independent-particle optics (14 atoms, 128 k-points, 64-point k-mesh for the optics, 75 bands, k·p interpolation between the k-points): 41 s on 4 vCPUs (Intel Xeon).", "r²SCAN single point with independent-particle optics (14 atoms, 128 k-points, 1 k-point for the optics, 24 empty bands): 19 s on 4 vCPUs (Intel Xeon).", "Together these used 8.5 vCPU-minutes."]}}